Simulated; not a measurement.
{"formula": "Y2MgPdO6", "space_group": "R-3", "property": "spin–orbit splittings at the band edges", "method": {"name": "r²SCAN with spin–orbit coupling", "program": "dft", "known_error": "In our tests on 11 semiconductors with no atom heavier than tellurium, r²SCAN's split-off energies were typically 5% under the measured ones (in Carrier and Wei, arXiv:cond-mat/0403409), while its gaps are usually too narrow, and its spin splittings have had only one test against measurement (Sakano et al., arXiv:1205.3005)."}, "notes": ["The bands, and so the gap, were made self-consistent with spin–orbit coupling, with no atom moved.", "The crystal has an inversion, which with time reversal keeps every level twofold, so no band's spins are split.", "Coordinates of k are in the reciprocal axes of the conventional cell.", "The remaining notes are on the crystal's structure and ground state.", "In our tests on compounds of Rh, Ir, Pd, Pt or Au with oxygen or a halogen, the gap in r²SCAN was typically 30 to 50% narrower than HSE06's, which may itself be too wide."], "structure": {"cell": {"a": 5.539, "c": 12.99}, "sites": [["Y", "6c", 0, 0, 0.2634], ["Mg", "3a", 0, 0, 0], ["Pd", "3b", 0, 0, 0.5], ["O", "18f", 0.0141, 0.4066, 0.2539]], "relaxed_in": "r²SCAN", "starting_structure": "a calculated one from the Alexandria database"}, "values": {"r²SCAN_gap_without_the_coupling_eV": 2.34, "r²SCAN_gap_with_the_coupling_eV": 2.35, "valence_top_at": "zone-boundary point k = (0, 0.5, 1)", "conduction_bottom_at": "zone-boundary point k = (0, 0.5, 1)", "valence_spin_splitting_meV": 0, "valence_spin_splitting_coefficient_α_eV_Å": 0, "conduction_spin_splitting_meV": 0, "conduction_spin_splitting_coefficient_α_eV_Å": 0}, "ground_state": {"method": "r²SCAN", "program": "dft", "energy_above_hull_meV_per_atom": 79, "magnetic_order": "none"}, "notes_on_the_results": {"notes": ["Without the coupling, neither edge is a threefold level that lies clear of the other bands, so no split-off energy is given.", "The remaining notes are on the crystal's structure and ground state.", "Another structure of this formula, one from Alexandria in space group P2_1/c, lies 69 meV per atom below the crystal."]}, "run_times": {"this_property": ["r²SCAN+SOC single point with band energies (10 atoms, 80 k-points, with a search for the band edges over many further k-points): 6 s on 16 vCPUs (AMD EPYC)."]}}